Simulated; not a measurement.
{"formula": "K2NaIrF6", "space_group": "Fm-3m", "property": "relaxed structure and formation energy", "method": {"name": "r²SCAN", "program": "our DFT code", "known_error": "On oxides and halides in our tests, it missed measured formation enthalpies by 0.07 eV per atom and volumes by 1% on average. Its competing phases and elements may have used any of our builds. Put on one zero, their energies agreed within 0.13 meV per atom in nine of ten, but about one magnetic run in fifty ended in another state."}, "notes": ["A learned potential took the relaxation's first steps, and DFT finished it. No distortion of lower symmetry was looked for, except any that an order of spins or orbitals brings, so the crystal may be unstable against one.", "The values with spin–orbit coupling rest on a further run, with no atom moved. All the others leave it out. In our tests on six compounds, our DFT code and VASP differed by 0.01 eV per atom on average in the coupling's effect on the formation energy.", "The hull is built from a list of measured and predicted phases of these elements, in the same method. Most of those were relaxed by a learned potential and then loosely by DFT, which in a few left the potential's cell as it was.", "In our tests the cohesive energies of 22 transition metals missed by 0.4 eV per atom on average, and a compound carries its elements' errors in proportion.", "The formation energy is relative to bcc K, bcc Na, fcc Ir and F₂ molecules.", "Our list of phases has no other structure of this formula, so none was compared.", "The relaxed crystal is itself among the listed phases, one from the Materials Project.", "In our tests on compounds of Rh, Ir, Pd, Pt or Au with oxygen or a halogen, the gap in r²SCAN was typically 30 to 50% narrower than HSE06's, which may itself be too wide.", "With spin–orbit coupling a gap in r²SCAN is usually too narrow, so it needn't be nearer the real one than the gap without."], "values": {"formation_energy_eV_per_atom": -2.535, "energy_above_hull_meV_per_atom": 0, "cohesive_energy_eV_per_atom": 4.05, "band_gap_eV": 2.99, "gap_is_direct": true, "least_direct_gap_eV": 2.99, "density_g_per_cm3": 4.6, "volume_Å3_per_atom": 14.71, "magnetic_order": "none", "formation_energy_with_spin_orbit_eV_per_atom": -2.545, "band_gap_with_spin_orbit_eV": 2.69, "least_direct_gap_with_spin_orbit_eV": 2.69, "dimensions_of_bonding": 3, "is_polar": false, "nearest_neighbours_Å": {"Ir–F": 2.01, "Na–F": 2.18, "K–F": 2.96}, "neighbours": {"K": "12 F at 2.96 Å [KF₁₂ cuboctahedron]", "Na": "6 F at 2.18 Å [NaF₆ octahedron]", "Ir": "6 F at 2.01 Å [IrF₆ octahedron]", "F": "1 Ir at 2.01 Å, 1 Na at 2.18 Å and 4 K at 2.96 Å"}, "shortest_distances_of_other_pairs_Å": {"K–Na": 3.63, "K–Ir": 3.63}, "lowest_mixture_of_other_formulas": [{"formula": "K2IrF6", "space_group": "P-3m1", "share_of_atoms": 0.45, "formation_energy_eV_per_atom": -2.426, "structure_is_from": "the Materials Project"}, {"formula": "K3IrF6", "space_group": "P2_1/c", "share_of_atoms": 0.333, "formation_energy_eV_per_atom": -2.529, "structure_is_by_analogy": true}, {"formula": "NaF", "space_group": "Fm-3m", "share_of_atoms": 0.2, "formation_energy_eV_per_atom": -2.951, "structure_is_from": "the Materials Project"}, {"formula": "Ir", "share_of_atoms": 0.017}], "energy_above_that_mixture_meV_per_atom": -10}, "structure": {"cell": {"a": 8.38}, "sites": [["K", "8c", 0.25, 0.25, 0.25], ["Na", "4a", 0, 0, 0], ["Ir", "4b", 0.5, 0.5, 0.5], ["F", "24e", 0.2605, 0, 0]], "relaxed_in": "r²SCAN", "before_relaxation": {"source": "a calculated one from the Materials Project", "space_group": "Fm-3m", "cell": {"a": 8.555}, "sites": [["K", "8c", 0.25, 0.25, 0.25], ["Na", "4a", 0, 0, 0], ["Ir", "4b", 0.5, 0.5, 0.5], ["F", "24e", 0.2623, 0, 0]]}}, "notes_on_the_results": {"notes": ["Through its 6 F, Na shares corners with 6 Ir. Through its 6 F, Ir shares corners with 6 Na. That count leaves out K.", "No moments survive from a start with parallel spins.", "The band gap is direct, at X."]}, "run_times": {"relaxation_and_ground_state": ["Our DFT code, r²SCAN single point, 3 runs (10 atoms): from 6 s (4×4×4 k-mesh) to 8 s (7×7×7 k-mesh) on 4 vCPUs (Intel Xeon), summing to 22 s.", "Our DFT code, r²SCAN relaxation (10 atoms, 4×4×4 k-mesh, 5 steps): 10 s on 4 vCPUs (Intel Xeon).", "Our DFT code, r²SCAN single point with band energies, 3 runs (10 atoms, 4×4×4 k-mesh): from 7 s (bands at 17 k-points) to 9 s (bands at 26 k-points) on 4 vCPUs (Intel Xeon), summing to 25 s.", "Our DFT code, r²SCAN+SOC single point with band energies (10 atoms, 4×4×4 k-mesh, bands at 7 k-points): 12 s on 4 vCPUs (Intel Xeon).", "Our DFT code, r²SCAN+SOC single point with band energies (10 atoms, 4×4×4 k-mesh, with a search for the band edges over many further k-points): 6 s on 16 vCPUs (Intel Xeon).", "Together these used 6.2 vCPU-minutes."]}}